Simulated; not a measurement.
{"formula": "Sc2WRh5B2", "space_group": "P4/mbm", "property": "electric field gradients and quadrupole couplings", "method": {"name": "r²SCAN", "program": "dft", "known_error": "In our tests on 74 crystals, 83 quadrupole couplings of various elements lay typically 10% from the measured ones, and within 25% four times in five, though small ones can be far off."}, "notes": ["The gradients are for atoms at rest. Vzz is the tensor's principal value of largest size. A coupling is the size of eQVzz/h, for the isotope's tabulated quadrupole moment Q (Stone, IAEA, INDC(NDS)-0833, 2021). A site's number counts its element's sites in the structure's order.", "Spin–orbit coupling is left out, which can move the gradients at and beside W. In our tests it moved some heavy elements' by next to nothing, and Bi's in Bi₂Se₃ by over half.", "We haven't compared a gradient at W with measurement, so the known error doesn't cover it."], "caution": "Some of these results are doubtful; see the notes after them.", "structure": {"cell": {"a": 9.393, "c": 3.071}, "sites": [["Sc", "4g", 0.1761, 0.6761, 0], ["W", "2a", 0, 0, 0], ["Rh", "2c", 0, 0.5, 0.5], ["Rh", "8j", 0.0715, 0.2219, 0.5], ["B", "4g", 0.3797, 0.8797, 0]], "relaxed_in": "r²SCAN", "starting_structure": "a guess, made by putting other elements into a known structure and scaling its cell"}, "values": {"sites": {"Sc": {"Vzz_1e21_V_per_m2": 1.14, "asymmetry": 0.75, "isotope": "45Sc", "quadrupole_coupling_size_MHz": 6.05, "highest_NQR_line_MHz": 1.22}, "W": {"Vzz_1e21_V_per_m2": -4.21, "asymmetry": 0.0}, "Rh1": {"Vzz_1e21_V_per_m2": -6.9, "asymmetry": 0.48}, "Rh2": {"Vzz_1e21_V_per_m2": -4.03, "asymmetry": 0.45}, "B": {"Vzz_1e21_V_per_m2": -0.36, "asymmetry": 0.47, "Vzz_axis": "along c", "isotope": "11B", "quadrupole_coupling_size_MHz": 0.354, "highest_NQR_line_MHz": 0.183}}}, "ground_state": {"method": "r²SCAN", "program": "dft", "energy_above_hull_meV_per_atom": 84, "magnetic_order": "none"}, "notes_on_the_results": {"notes": ["By Löwdin's projections, B's p orbital along the axis of Vzz holds 0.89 electrons, and the two across it 0.88 each on average. These counts move charge from anions to cations, so they compare only between sites with like neighbours, and to about 0.03 electron. In our tests an imbalance of under 0.2 electron followed the gradient poorly.", "At Sc, W, Rh1 and Rh2, a coarser mesh of k-points may change the gradient by up to a quarter, or by 0.04 × 10²¹ V/m² where it is small."]}, "run_times": {"this_property": ["r²SCAN single point with electric field gradients, 2 runs (20 atoms): 7 s (324 k-points) and 18 s (700 k-points) on 16 vCPUs (AMD EPYC).", "r²SCAN single point (20 atoms, 324 k-points): 11 s on 16 vCPUs (AMD EPYC).", "Together these used 9.6 vCPU-minutes."]}}